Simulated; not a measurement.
{"formula": "Mn3Sn", "space_group": "P6_3/mmc", "property": "dilute substitutional solute", "of": {"solute": "Fe"}, "method": {"name": "r²SCAN supercell, relaxed in a fixed cell and corrected for its strain", "program": "dft", "known_error": "In pure non-magnetic metals, plain r²SCAN missed 22 measured heats of solution by 0.13 eV on average and up to 0.5, 32 changes of volume by 0.6 Å³ and up to 3.8, with transition metals' the worst, and 18 bindings with a vacancy by 0.07 eV and up to 0.2, and all three heats at saturation were 0.3 to 0.7 eV too high; no compound was checked; no magnet was checked in this functional."}, "notes": ["One atom of Fe took the place of one of Mn or Sn in an antiferromagnetic supercell of 64 atoms that repeats every 10.9 Å, and the atoms were relaxed in the fixed cell. Each of six unlike sites was calculated.", "No site between the atoms was calculated. Each relaxation kept its starting symmetry, so a lower form with less would have been missed. Zero-point motion and the entropy of vibrations are left out.", "The values leave out spin–orbit coupling.", "The remaining notes are on the crystal's structure and ground state.", "A real form can lie above another if it is made at high pressure or temperature. DFT can also misrank two forms, as r²SCAN puts rutile above anatase, and hcp Co above bcc.", "r²SCAN can give a metal moments that are too large, or that the real one lacks, and can choose the wrong order.", "r²SCAN's large moments on Mn made several metals' volumes over 5% too large in our tests."], "caution": "The crystal's structure or ground state is in some doubt; see the notes after the results.", "structure": {"cell": {"a": 5.744, "c": 4.621}, "sites": [["Mn", "6h", 0.8381, 0.6762, 0.25], ["Sn", "2c", "1/3", "2/3", 0.25]], "relaxed_in": "r²SCAN", "starting_structure": "a measured one from the Crystallography Open Database"}, "values": {"replaces": "Mn", "heat_of_solution_from_its_element_eV": 0.21, "chemical_potential_of_the_replaced_atom_for_that_heat_from_its_element_eV": 0.0, "heat_of_solution_at_saturation_eV": 0.21, "change_of_volume_Å3_per_solute_atom": -4.2, "solute_moment_μB": 2.8}, "ground_state": {"method": "r²SCAN", "program": "dft", "energy_above_hull_meV_per_atom": 17, "magnetic_order": "antiferromagnetic"}, "notes_on_the_results": {"notes": ["Its heat of solution on Mn is 0.21 eV, counted from ferromagnetic bcc Fe (space group Im-3m). That is for the growth of the host that favours the solute most, with a chemical potential, counted from the element at 0 K, of 0.00 eV for Mn, in equilibrium with solid Mn₃Sn₂ from the Materials Project. It would be 0.22 eV on Mn, 0.26 eV on Mn, 0.48 eV on Mn, 0.52 eV on Sn and 0.90 eV on Sn, in the growth that favours each. None of the compounds of Fe that were calculated would form first in that growth, so the heat at saturation is the same. The higher that is, the less dissolves. r²SCAN puts the magnetic metal Fe too low in energy beside many of its compounds, so a heat that is counted from it may be some tenths of an eV too high, above all where the solute loses its moment.", "Relaxing moves the nearest atoms: 8 Mn by 0.04 Å inwards on average; 4 Sn by 0.02 Å inwards on average. By the cell's stress and the host's bulk modulus, each atom of Fe would shrink the crystal by 4.2 Å³, or 26% of a mean atom's volume. The Fe has a moment of 2.77 μB. A real solute's may fluctuate or be screened, which this calculation can't show, and its size and heat depend on it.", "The remaining notes are on the crystal's structure and ground state.", "The crystal lies 17 meV per atom above another structure of this formula, one built by analogy with a form of Ni₃Sn, in space group Pm-3m.", "A non-collinear magnetic order, of which none was calculated, is likely to be lower.", "In its magnetic order, a distortion strains the crystal by up to 0.4% and shifts atoms by up to 0.04 Å, which is averaged out in the structure that is given."]}, "run_times": {"this_property": ["Choice of a supercell: 2 s on 16 vCPUs (Intel Xeon).", "r²SCAN single point, 19 runs (spin-polarised): from 65 s (16 atoms, 756 k-points) to 10 min (64 atoms, 189 k-points) on 16 vCPUs (AMD EPYC), summing to 52 min.", "r²SCAN single point, 2 runs (64 atoms, 189 k-points, spin-polarised): 5.2 to 5.4 min each on 32 vCPUs.", "r²SCAN relaxation in a fixed cell, 12 runs (64 atoms, 16 k-points, spin-polarised): from 86 s (4 steps) to 3.9 min (5 steps) on 16 vCPUs (AMD EPYC), summing to 31 min.", "Together these used 28 vCPU-hours.", "Its runs, timed or not, include those on the perfect crystal, but not any shared ones behind its elements' energies and its competing phases."]}}